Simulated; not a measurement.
{"formula": "Sr2AgCuO4", "space_group": "P4/mmm", "property": "surface energy and work function", "of": {"face": "(1 1 0)", "terminations": ["AgCuO2, with O at 1.90 Å beneath it as cut", "O, with 2 Sr at 0.13 Å beneath it as cut"]}, "method": {"name": "r²SCAN on a slab", "program": "dft", "known_error": "In our r²SCAN tests, work functions were 0.2 eV too low on average and up to 0.7 (37 faces of 16 crystals), and five elements' mean surface energies within 21% of measurement; compounds' are untested."}, "notes": ["The surface stress is rough: in our test on one face of a metal, it went from 0.8 to 1.9 N/m with the mesh and the thickness.", "The cut breaks 14.5 Sr–O (2.65 Å), 3.6 Ag–O (2.17 Å) and 3.6 Cu–O (1.90 Å) bonds per nm², for the two new faces together.", "The slab's two sides differ, so its energy and stress are their means, and any pair of numbers is in the order of the terminations.", "The slab is bare and stoichiometric. A learned potential (PET-OMat) chose its cut and starting positions, from which r²SCAN relaxed it, with its middle held. A reconstruction may have been missed, and no other thickness was tried.", "The remaining notes are on the crystal's structure and ground state.", "r²SCAN binds monovalent Cu in oxides too weakly against divalent Cu and the metal, by about 0.1 eV for each Cu atom in our test against measurement. So it makes Cu₂O unstable against CuO and Cu, though the real one is stable."], "caution": "The crystal's structure or ground state is in some doubt; see the notes after the results.", "values": {"mean_surface_energy_J_per_m2": 1.1, "work_function_eV": [5.72, 2.77], "mean_tensile_surface_stress_averaged_over_directions_N_per_m": 2.0, "outer_atoms_move_out_from_slab_middle_A": [{"Ag": 0.27, "O": -0.04, "Cu": -0.1}, {"O": -0.06}]}, "structure": {"cell": {"a": 5.743, "c": 3.392}, "sites": [["Ag", "1a", 0, 0, 0], ["Sr", "2e", 0, 0.5, 0.5], ["Cu", "1c", 0.5, 0.5, 0], ["O", "4j", 0.2666, 0.2666, 0]], "relaxed_in": "r²SCAN", "starting_structure": "a calculated one, made by putting other elements into a structure from the Materials Project or the Crystallography Open Database and relaxing it with the learned potential PET-OMat", "slab": {"atoms": 24, "thickness_A": 12.2, "surface_cell": {"a": 3.39, "b": 8.12, "gamma": 90.0}}}, "ground_state": {"method": "r²SCAN", "program": "dft", "energy_above_hull_meV_per_atom": 11, "magnetic_order": "none"}, "notes_on_the_results": {"notes": ["The remaining notes are on the crystal's structure and ground state.", "The crystal's relaxation began in space group C2/m with 8 atoms in the primitive cell, and ended within 0.03 Å of the higher symmetry of space group P4/mmm.", "By the formula's charges, there are holes on its Cu, its Ag or its anions, which r²SCAN may spread too far. So the real crystal may have moments or a gap, as most other salts with such holes do in our calculations."]}, "run_times": {"this_property": ["The learned potential PET-OMat, first guess at the structure, which DFT may not use (8 atoms): 8 s on 4 vCPUs (Intel Xeon).", "The learned potential PET-OMat, screening and relaxations of candidate slabs, 3 runs (at most 96 atoms): from 54 s (1 face) to 4.0 min (12 faces) on 16 vCPUs, summing to 6.3 min.", "r²SCAN relaxation in a fixed cell, 3 runs (cell with vacuum): from 15 s (24 atoms, 55 k-points, 5 steps) to 87 s (32 atoms, 36 k-points, 6 steps) on 16 vCPUs, summing to 2.6 min.", "r²SCAN single point, 4 runs: from 23 s (32 atoms, 81 k-points, cell with vacuum) to 2.0 min (32 atoms, 80 k-points, cell with vacuum) on 16 vCPUs, summing to 4.0 min.", "r²SCAN single point, 2 runs (8 atoms): 2.1 min (1,792 k-points) and 2.2 min (2,025 k-points) on 4 vCPUs (Intel Xeon).", "Together these used 3.8 vCPU-hours.", "These runs were for 3 cuts of its faces together."]}}